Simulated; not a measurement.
{"formula": "CuHg2AlTe4", "space_group": "Pmn2_1", "property": "band gap", "method": {"name": "HSE06, without phonons or spin–orbit coupling, but for the values that name the coupling", "program": "dft", "known_error": "In our tests on 80 compounds of Cu or Ag, HSE06 missed the measured gap by 0.35 eV on average, and was usually too narrow."}, "notes": ["The change that spin–orbit coupling makes to the gap is from HSE06 made self-consistent with it.", "The remaining notes are on the crystal's structure and ground state.", "The ground state's two gaps alone don't show whether spin–orbit coupling has inverted the bands."], "values": {"band_gap_eV": 1.01, "gap_type": "direct", "valence_top_at": "Γ", "conduction_bottom_at": "Γ", "least_direct_gap_eV": 1.01, "band_gap_with_spin_orbit_eV": 0.77, "least_direct_gap_with_spin_orbit_eV": 0.77}, "structure": {"cell": {"a": 8.759, "b": 7.67, "c": 7.291}, "sites": [["Cu", "2a", 0, 0.1573, 0], ["Hg", "4b", 0.2474, 0.3284, 0.4914], ["Al", "2a", 0, 0.8327, 0.4997], ["Te", "2a", 0, 0.1449, 0.6473], ["Te", "2a", 0, 0.8521, 0.1395], ["Te", "4b", 0.2441, 0.3189, 0.1048]], "relaxed_in": "r²SCAN+rVV10", "starting_structure": "a calculated one from the Alexandria database"}, "ground_state": {"method": "r²SCAN+rVV10", "program": "dft", "energy_above_hull_meV_per_atom": 7, "band_gap_eV": 0.52, "band_gap_with_spin_orbit_eV": 0.33, "magnetic_order": "none"}, "run_times": {"this_property": ["HSE06 single point with band energies (16 atoms, 36 k-points, bands at 1 k-point): 3.4 min on 32 vCPUs (AMD EPYC).", "HSE06 single point with band energies, 2 runs (16 atoms, bands at 1 k-point): 2.0 min (8 k-points) and 3.5 min (3×3×3 k-mesh) on 16 vCPUs (AMD EPYC).", "HSE06 single point (16 atoms, 36 k-points): 2.9 min on 32 vCPUs (AMD EPYC).", "HSE06 single point (16 atoms, 3×3×3 k-mesh): 3.3 min on 16 vCPUs (AMD EPYC).", "HSE06+SOC single point (16 atoms, 3×3×3 k-mesh): 19 min on 32 vCPUs (Intel Xeon).", "Together these used 16 vCPU-hours."]}}